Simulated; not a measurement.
{"formula": "Tl2WOCl5", "space_group": "I4mm", "property": "magnetic ground state among collinear orders", "method": {"name": "r²SCAN+U+rVV10 (U = 3 eV on W)", "program": "dft", "known_error": "On oxides and halides with a U in our tests, it told rightly whether a magnet has a net moment or is an antiferromagnet in 158 of 184, missed measured ordered moments by 0.3 μB on average, and gave an order to 10 of 11 that really have none. Its competing phases and elements may have used any of our builds. Put on one zero, their energies agreed within 0.13 meV per atom in nine of ten, but about one magnetic run in fifty ended in another state."}, "notes": ["The moments are spins alone, and a site's is that within a sphere whose radius is about 0.4 of its atom's shortest bond. That holds only a third to three quarters of a 4d or 5d ion's spin.", "The values with spin–orbit coupling rest on a further run, with no atom moved and the spins started along c. All the others leave it out.", "The magnetic orders were compared without spin–orbit coupling, which is strong on W, and can change which is lowest.", "A U can give moments to a compound with one d electron that really has none, as it does the metal SrVO₃, and VO₂, whose ions really pair."], "caution": "Some of these results are doubtful; see the notes after them.", "structure": {"cell": {"a": 6.907, "c": 9.437}, "sites": [["Tl", "4b", 0, 0.5, 0], ["W", "2a", 0, 0, 0.2301], ["O", "2a", 0, 0, 0.0493], ["Cl", "2a", 0, 0, 0.4977], ["Cl", "8c", 0.2447, 0.2447, 0.2551]], "relaxed_in": "r²SCAN+U+rVV10 (U = 3 eV on W)", "starting_structure": "a calculated one from the Alexandria database"}, "values": {"magnetic_order": "antiferromagnetic", "kind_of_order_is_decided_in_this_method": true, "net_moment_μB_per_formula_unit": 0.0, "site_moments_μB": {"W": [0.33, -0.33], "O": [0.07, -0.07]}, "with_spin_orbit": {"sizes_of_spin_moments_μB": {"W": 0.32}}, "without_it_on_the_same_k_points": {"sizes_of_spin_moments_μB": {"W": 0.33}}, "list_of_orders": [{"order": "the ground state's order (spins opposed in half of the W–W pairs at 6.79 Å and all at 6.91 Å)", "energy_meV_per_magnetic_atom": -4.5}, {"order": "spins opposed in half of the W–W pairs at 6.79 Å and half at 6.91 Å", "energy_meV_per_magnetic_atom": -2.4}, {"order": "spins opposed in all of the W–W pairs at 6.79 Å and none at 6.91 Å", "energy_meV_per_magnetic_atom": -0.5}, {"order": "parallel spins", "energy_meV_per_magnetic_atom": 0}]}, "ground_state": {"method": "r²SCAN+U+rVV10", "program": "dft", "energy_above_hull_meV_per_atom": 14}, "notes_on_the_results": {"notes": ["By their coarse meshes of k-points, the list's energies can be several meV off.", "Spins are opposed in half of the W–W pairs at 6.79 Å and in all at 6.91 Å. The spins form alternating (110) layers, 4.9 Å apart. With its spins parallel, the net moment is 1.00 μB per formula unit, which counts the spin outside the spheres too.", "This is the lowest state found from five collinear starts. The list's distances and energies, per W, are from rougher runs with fewer k-points, on the structure relaxed from parallel spins. With the two compared states relaxed and with the full k-points, this state lies 4.6 meV per W below parallel spins. The list leaves out the state without moments, which lies at +743.", "The electrons with a U may settle in several states, and this is the lowest that a search found in this cell.", "The gap in r²SCAN+U+rVV10 may be too narrow, but a U on Mo or W can also open a gap in a crystal that is really a metal."]}}